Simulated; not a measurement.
{"formula": "C8H4Cu3N7", "space_group": "C2/c", "property": "band gap under pressure", "method": {"name": "r²SCAN+rVV10, from cells of slightly less and more volume with the shape and atoms relaxed, at 0 K", "program": "dft", "known_error": "In our tests of r²SCAN on nine mostly stiff crystals without moments, the gap's dE/d ln V was on average 1.0 eV from the measured one and its dE/dP 7 meV per GPa, though a soft crystal's error per GPa can be many times that."}, "notes": ["The remaining notes are on the crystal's structure and ground state.", "The gap in r²SCAN+rVV10 is typically 20 to 30% too narrow, by our tests."], "caution": "Some of these results are doubtful; see the notes after them.", "structure": {"cell": {"a": 12.019, "b": 11.785, "c": 8.58, "beta": 128.43}, "sites": [["Cu", "4e", 0, 0.0535, 0.25], ["Cu", "8f", 0.1824, 0.0973, 0.9064], ["C", "4e", 0, 0.4594, 0.25], ["C", "4e", 0, 0.5831, 0.25], ["C", "8f", 0.0729, 0.2814, 0.4211], ["C", "8f", 0.0759, 0.3986, 0.4276], ["C", "8f", 0.1495, 0.0145, 0.5367], ["N", "4e", 0, 0.2225, 0.25], ["N", "8f", 0.0688, 0.2451, 0.8232], ["N", "8f", 0.1148, 0.3519, 0.8735], ["N", "8f", 0.1767, 0.0543, 0.6827], ["H", "8f", 0.1308, 0.2317, 0.5566], ["H", "8f", 0.1372, 0.4415, 0.5699]], "relaxed_in": "r²SCAN+rVV10", "starting_structure": "a measured one from the Crystallography Open Database"}, "values": {"gap_slope_with_pressure_meV_per_GPa": -22.0, "gap_slope_with_log_volume_eV": 0.85, "least_direct_gap_slope_with_log_volume_eV": 0.82, "hydrostatic_bulk_modulus_GPa": 38.6}, "ground_state": {"method": "r²SCAN+rVV10", "program": "dft", "energy_above_hull_meV_per_atom": 265, "band_gap_eV": 1.89, "magnetic_order": "none"}, "notes_on_the_results": {"notes": ["With 2% less and more volume (steps of 0.02 in ln V), and the shape and atoms relaxed, the pressure changes by +0.80 and −0.74 GPa, which is a bulk modulus of 38.6 GPa. Each 1% of volume changes a by 1.05%, b by 0.04% and c by 0.54%, and the angles too.", "The r²SCAN+rVV10 gap changes by −15 meV when squeezed and by +19 meV when stretched, so dE/d ln V is 0.85 eV and dE/dP is −22.0 meV per GPa.", "The least direct gap changes by −15 meV when squeezed and by +18 meV when stretched, so its dE/d ln V is 0.82 eV and its dE/dP is −21.2 meV per GPa.", "A slope of under 1 eV in the volume is within the method's error, so even its sign is unsure.", "The remaining notes are on the crystal's structure and ground state.", "Its volume ends 6% smaller than in the measured structure from which it began."]}, "run_times": {"this_property": ["r²SCAN+rVV10 relaxation in a fixed cell, 7 runs (44 atoms, 105 k-points): from 20 s (2 steps) to 69 s (8 steps) on 16 vCPUs, summing to 5.8 min.", "r²SCAN+rVV10 single point with band energies, 3 runs (44 atoms, 3×3×3 k-mesh, bands at 55 k-points): 13 to 15 s each on 16 vCPUs (AMD EPYC), summing to 42 s.", "Together these used 1.7 vCPU-hours."]}}